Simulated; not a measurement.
{"formula": "Be4Si2O7(OH)2", "space_group": "Cmc2_1", "property": "the elastic constants, and the bulk, shear and Young's moduli, in a hybrid", "method": {"name": "small strains in a hybrid, starting from the crystal as relaxed in PBE0", "program": "dft", "run_in": "PBE0", "as_run": ["The DFT code strained the relaxed crystal in PBE0. Its stresses are corrected for a coarse k-mesh by runs of r²SCAN."], "by_quantity": ["bulk modulus: PBE0, Hill's mean"], "in_general": "The crystal is strained slightly along each independent direction, in the hybrid that relaxed it and its own magnetic order. Each cell's atoms are relaxed on a coarse k-mesh, and r²SCAN's change of stress on a fine one corrects for that, except in a magnetic or correlated insulator, or where a strain nearly closes r²SCAN's gap. The moduli are Hill's means at 0 K. The DFT code relaxes the crystal and each strained cell's atoms, and gives the stresses. Our own scripts combine them and fit the constants."}, "notes": ["The DFT code strained the relaxed crystal in PBE0. Its stresses are corrected for a coarse k-mesh by runs of r²SCAN."], "values": {"bulk_modulus_in_GPa": 78, "shear_modulus_in_GPa": 79, "Young's_modulus_in_GPa": 177}, "structure": {"cell": {"a": 8.72, "b": 15.308, "c": 4.572}, "sites": [["Be", "8b", 0.1732, 0.0522, 0], ["Be", "8b", 0.1746, 0.2803, 0.4947], ["H", "4a", 0, 0.1316, 0.8006], ["H", "4a", 0, 0.2016, 0.2874], ["Si", "8b", 0.1757, 0.3853, 0.9965], ["O", "4a", 0, 0.0863, 0.9461], ["O", "4a", 0, 0.2467, 0.4344], ["O", "4a", 0, 0.4133, 0.939], ["O", "8b", 0.2094, 0.2911, 0.8431], ["O", "8b", 0.2115, 0.0425, 0.3483], ["O", "8b", 0.2128, 0.3753, 0.3432]], "relaxed_in": "PBE0", "starting_structure": "a measured one from the Crystallography Open Database"}, "notes_on_the_results": {"notes": ["Elastic constants in GPa (atoms relaxed under strains of about 1%, x along a and y in the plane of a and b): C₁₁ = 238, C₁₂ = 13.8, C₁₃ = 27.2, C₂₂ = 143, C₂₃ = 14.1, C₃₃ = 237, C₄₄ = 94.1, C₅₅ = 58.8, C₆₆ = 65.4.", "A polycrystal, by Hill's mean: bulk modulus 78.2 GPa, shear modulus 78.8 GPa, Young's modulus 177 GPa, Poisson's ratio 0.12.", "Held at PBE0's lattice and not its own, and with its atoms relaxed, r²SCAN gives a bulk modulus of 74.9 GPa and a shear modulus of 78.6 GPa."]}, "run_times": {"this_calculation": ["r²SCAN relaxation in a fixed cell for the elastic constants, 7 runs (34 atoms, 64 k-points): from 15 s (5 steps) to 29 s (6 steps) on 16 vCPUs, summing to 2.7 min.", "PBE0 relaxation in a fixed cell for the elastic constants, 6 runs (34 atoms, 12 k-points): from 14 s (3 steps) to 21 s (4 steps) on 16 vCPUs, summing to 1.8 min.", "r²SCAN single point for the elastic constants, 6 runs (34 atoms, 12 k-points): 8 to 9 s each on 4 vCPUs (AMD EPYC), summing to 49 s.", "r²SCAN single point for the elastic constants, 6 runs (34 atoms, 64 k-points): 6 to 10 s each on 16 vCPUs (AMD EPYC), summing to 46 s.", "Together these used 88 vCPU-minutes."]}}